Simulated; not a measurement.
{"material": "amorphous Ge₀.₆Si₀.₄O₂ on Si", "family": "amorphous insulators on silicon, germanium and other cubic channels", "design": {"channel": "Si", "host": "Ge", "guest": "Si", "share": 0.4, "nitrogen": 0}, "what": "one periodic stack of amorphous Ge₀.₆Si₀.₄O₂ and Si(001), with two interfaces", "formula": "Ge25O100Si105", "method": "A stack is periodic, with two abrupt interfaces on Si(001), and has no native oxide, interlayer, hydrogen or fixed charge. The insulator has just enough extra anions to take the electrons of the faces' cut bonds. The insulator was melted and quenched between the faces by the learned potential PET-MAD, with every mass set to 25 u, under restraints that keep the channel whole, its back bonds free of anions, the anions apart and the film unpolarised. Then r²SCAN relaxed it for up to about eight steps at one k-point, with the channel's inner planes held, and lined up the two sides by the potentials at their atoms. The insulator's edges are medians over 6 cells of the glass alone, which PET-MAD quenched and r²SCAN relaxed. They are from PBE0 with 1/ε∞ of exact exchange, in one snapshot of PET-MAD's zero-point and 300 K vibrations. The channel's edges are HSE06's at r²SCAN's lattice, with the valence edge raised as spin–orbit coupling raises r²SCAN's. The code is our DFT code, but for the channel's lattice and spin–orbit shift and the glass's ε∞, which are VASP's.", "check_against_measurements": {"summary": "This method failed its check, against internal photoemission from one group on 12 channels and photoemission from seven groups on silicon. Between channels, a change in the insulator's conduction edge over the channel's valence edge was 0.68 eV off (root mean square), where 0.5 was allowed and predicting no change gives 0.70. A change of insulator was 0.69 eV off for electrons, against 0.64, and 0.87 for holes, against 0.92. Without silica, both were about twice as far off as predicting no change. Against internal photoemission, the conduction edges of insulators other than silica lay 0.5 eV too low on silicon, on average, and 0.5 eV too high on germanium. Barriers for holes were 0.7 eV too high on average, and Al₂O₃'s and HfO₂'s on silicon 0.9 to 2.3 eV too high. Nine of the alloy channels weren't compared, SiGe among them. The channel's gap, which the barrier for electrons subtracts, is unchecked, as are the density, the permittivity and the bonds.", "properties": {}}, "caveats": ["The potential feels no long-range field, and it sets where the ions near the interface end up, and so the interface's dipole. Melting eight pairs again in r²SCAN moved their mean barriers by up to 0.7 eV, and the standard errors leave that out.", "A stack has a gap if r²SCAN gives it over 0.3 eV at its one k-point. The others are averaged in, and the mean is unsound if they are the majority.", "By our own rule, a cell is partly crystallised if its cations' strongest Bragg peak is over half a perfect crystal's. Glassy ones have 0.15 to 0.4 of it, and some lie between.", "The hybrid's gaps of these glasses can miss those of real films by about 2 eV either way. Silica's is 9.9 eV against a measured 8.9 (Afanas'ev and Stesmans, 2000)."], "this_stack": {"electron_barrier_ev": null, "hole_barrier_ev": null, "r2scan_gap_at_one_k_point_ev": 0.169}, "mean_of_all_stacks": {"electron_barrier_ev": null, "hole_barrier_ev": null, "percent_with_a_gap": 0.0}, "partly_crystallised": false, "strongest_bragg_peak_of_the_cations": 0.195, "mean_atom_of_the_channel_faces": {"bonds_to_insulator_anions": 2.125, "bonds_to_insulator_cations": 0.0, "bonds_along_the_face": 0.0, "share_with_under_four_bonds": 0.062}, "largest_force_left_ev_angstrom": 0.263, "quench_ps": 13.8, "structure_from_learned_potential": {"lattice_angstrom": [[10.88, 0.0, 0.0], [0.0, 10.88, 0.0], [0.0, 0.0, 32.642]], "sites_fractional": [["Si", 0.9137, 0.035, 0.4263], ["Si", 0.289, 0.2688, 0.4179], ["Si", 0.9736, 0.5319, 0.4196], ["Si", 0.2515, 0.7598, 0.4258], ["Si", 0.4591, 0.9777, 0.4225], ["Si", 0.7497, 0.2743, 0.4069], ["Si", 0.4738, 0.4955, 0.4202], ["Si", 0.8088, 0.7901, 0.4102], ["Si", 0.1311, 0.3537, 0.377], ["Si", 0.3781, 0.1218, 0.375], ["Si", 0.1017, 0.8596, 0.3821], ["Si", 0.3628, 0.6319, 0.3782], ["Si", 0.6087, 0.3936, 0.3744], ["Si", 0.8601, 0.1366, 0.3681], ["Si", 0.6263, 0.8819, 0.3828], ["Si", 0.875, 0.6312, 0.3682], ["Si", 0.0047, 0.2477, 0.3311], ["Si", 0.2373, 0.9983, 0.3372], ["Si", 0.0041, 0.7504, 0.3302], ["Si", 0.2459, 0.4996, 0.3355], ["Si", 0.5008, 0.249, 0.3333], ["Si", 0.7398, 0.9964, 0.3331], ["Si", 0.5021, 0.7513, 0.3371], ["Si", 0.7462, 0.5007, 0.3321], ["Si", 0.125, 0.125, 0.2916], ["Si", 0.375, 0.375, 0.2916], ["Si", 0.125, 0.625, 0.2916], ["Si", 0.375, 0.875, 0.2916], ["Si", 0.625, 0.125, 0.2916], ["Si", 0.875, 0.375, 0.2916], ["Si", 0.625, 0.625, 0.2916], ["Si", 0.875, 0.875, 0.2916], ["Si", 0.0, 0.0, 0.25], ["Si", 0.25, 0.25, 0.25], ["Si", 0.0, 0.5, 0.25], ["Si", 0.25, 0.75, 0.25], ["Si", 0.5, 0.0, 0.25], ["Si", 0.75, 0.25, 0.25], ["Si", 0.5, 0.5, 0.25], ["Si", 0.75, 0.75, 0.25], ["Si", 0.125, 0.375, 0.2083], ["Si", 0.375, 0.125, 0.2083], ["Si", 0.125, 0.875, 0.2083], ["Si", 0.375, 0.625, 0.2083], ["Si", 0.625, 0.375, 0.2083], ["Si", 0.875, 0.125, 0.2083], ["Si", 0.625, 0.875, 0.2083], ["Si", 0.875, 0.625, 0.2083], ["Si", 0.0, 0.25, 0.1666], ["Si", 0.25, 0.0, 0.1666], ["Si", 0.0, 0.75, 0.1666], ["Si", 0.25, 0.5, 0.1666], ["Si", 0.5, 0.25, 0.1666], ["Si", 0.75, 0.0, 0.1666], ["Si", 0.5, 0.75, 0.1666], ["Si", 0.75, 0.5, 0.1666], ["Si", 0.125, 0.125, 0.125], ["Si", 0.375, 0.375, 0.125], ["Si", 0.125, 0.625, 0.125], ["Si", 0.375, 0.875, 0.125], ["Si", 0.625, 0.125, 0.125], ["Si", 0.875, 0.375, 0.125], ["Si", 0.625, 0.625, 0.125], ["Si", 0.875, 0.875, 0.125], ["Si", 0.9995, 0.0022, 0.0813], ["Si", 0.2471, 0.2507, 0.0833], ["Si", 0.9953, 0.5028, 0.0821], ["Si", 0.2505, 0.7502, 0.085], ["Si", 0.5092, 0.9908, 0.0864], ["Si", 0.7527, 0.2494, 0.0821], ["Si", 0.5025, 0.498, 0.0834], ["Si", 0.7552, 0.7465, 0.0812], ["Si", 0.1198, 0.3757, 0.0414], ["Si", 0.3789, 0.1137, 0.0498], ["Si", 0.1297, 0.8736, 0.0426], ["Si", 0.3771, 0.6267, 0.0447], ["Si", 0.6278, 0.3771, 0.0407], ["Si", 0.8791, 0.1292, 0.0375], ["Si", 0.6315, 0.8751, 0.0412], ["Si", 0.8738, 0.6235, 0.0355], ["Si", 0.9869, 0.2733, 0.9936], ["Si", 0.2906, 0.9688, 0.0056], ["Si", 0.028, 0.7379, 0.998], ["Si", 0.2281, 0.5266, 0.0048], ["Si", 0.5078, 0.2252, 0.0083], ["Si", 0.7222, 0.0301, 0.9981], ["Si", 0.4938, 0.7567, 0.002], ["Si", 0.7654, 0.4729, 0.9922], ["O", 0.0519, 0.7828, 0.8747], ["Si", 0.8007, 0.2448, 0.615], ["Si", 0.3227, 0.2423, 0.5803], ["O", 0.8821, 0.3917, 0.5179], ["O", 0.4286, 0.2101, 0.6133], ["Si", 0.1194, 0.2635, 0.9088], ["Ge", 0.6944, 0.9733, 0.5884], ["Ge", 0.9825, 0.5017, 0.8838], ["O", 0.3243, 0.9303, 0.7399], ["O", 0.016, 0.3955, 0.4068], ["O", 0.7477, 0.1067, 0.6117], ["O", 0.5504, 0.1218, 0.6785], ["O", 0.1204, 0.2314, 0.7558], ["O", 0.636, 0.3714, 0.5094], ["O", 0.4087, 0.2588, 0.9739], ["Si", 0.3656, 0.3618, 0.9405], ["O", 0.9067, 0.944, 0.6777], ["Ge", 0.8965, 0.6115, 0.604], ["Si", 0.8199, 0.7272, 0.7811], ["O", 0.7596, 0.4512, 0.7214], ["O", 0.5057, 0.6068, 0.7409], ["O", 0.4924, 0.4162, 0.924], ["Ge", 0.3581, 0.8693, 0.6908], ["O", 0.1071, 0.9864, 0.8255], ["Si", 0.1355, 0.6096, 0.4911], ["Ge", 0.0189, 0.1006, 0.8508], ["O", 0.8391, 0.4736, 0.8626], ["O", 0.6187, 0.5771, 0.8751], ["O", 0.0254, 0.9823, 0.6024], ["Ge", 0.7818, 0.9749, 0.8999], ["O", 0.0755, 0.2148, 0.5241], ["O", 0.2147, 0.0012, 0.5067], ["Ge", 0.4395, 0.9791, 0.7746], ["O", 0.7607, 0.989, 0.9532], ["O", 0.7841, 0.8563, 0.6088], ["Si", 0.7602, 0.3137, 0.5288], ["O", 0.7002, 0.5061, 0.9504], ["O", 0.8202, 0.8198, 0.8987], ["O", 0.7291, 0.6154, 0.5198], ["O", 0.7466, 0.3289, 0.5784], ["O", 0.5022, 0.5673, 0.5503], ["Ge", 0.5694, 0.6518, 0.5941], ["Si", 0.7284, 0.5566, 0.8428], ["Si", 0.3151, 0.6284, 0.6478], ["O", 0.0567, 0.2179, 0.9546], ["O", 0.503, 0.8303, 0.8776], ["O", 0.0747, 0.4321, 0.5714], ["O", 0.7098, 0.9492, 0.535], ["O", 0.1321, 0.6323, 0.9896], ["O", 0.0693, 0.9617, 0.7375], ["O", 0.8937, 0.6026, 0.7679], ["Ge", 0.0654, 0.1279, 0.6202], ["O", 0.9458, 0.8906, 0.4076], ["O", 0.8037, 0.7643, 0.4587], ["O", 0.404, 0.6332, 0.9182], ["O", 0.532, 0.8482, 0.7808], ["O", 0.2676, 0.2979, 0.911], ["O", 0.3756, 0.1814, 0.5379], ["O", 0.95, 0.2357, 0.612], ["Si", 0.8161, 0.4736, 0.7662], ["O", 0.408, 0.0161, 0.8257], ["Si", 0.8059, 0.0303, 0.5085], ["O", 0.086, 0.1117, 0.674], ["O", 0.0783, 0.5621, 0.8453], ["Ge", 0.4677, 0.2029, 0.7166], ["O", 0.9004, 0.1415, 0.7248], ["O", 0.9885, 0.7306, 0.63], ["O", 0.9995, 0.6637, 0.5098], ["O", 0.7884, 0.2689, 0.4519], ["Si", 0.2702, 0.0179, 0.9168], ["O", 0.6097, 0.5063, 0.6637], ["O", 0.8738, 0.3699, 0.985], ["O", 0.2764, 0.7039, 0.8485], ["O", 0.6551, 0.0317, 0.8728], ["O", 0.2657, 0.8699, 0.9106], ["O", 0.7259, 0.7453, 0.7426], ["Si", 0.9878, 0.0375, 0.7047], ["Si", 0.13, 0.701, 0.8408], ["O", 0.0512, 0.2545, 0.8634], ["O", 0.2553, 0.2028, 0.461], ["O", 0.1988, 0.177, 0.5973], ["Ge", 0.4672, 0.0703, 0.6364], ["O", 0.5126, 0.3538, 0.7265], ["O", 0.2143, 0.5968, 0.536], ["O", 0.4286, 0.6757, 0.6206], ["O", 0.7629, 0.6949, 0.8261], ["O", 0.6138, 0.1317, 0.992], ["O", 0.8005, 0.0136, 0.4585], ["O", 0.2101, 0.5739, 0.6177], ["Ge", 0.4963, 0.4949, 0.7023], ["O", 0.3133, 0.1994, 0.7055], ["O", 0.0818, 0.6177, 0.4369], ["O", 0.2472, 0.0416, 0.9658], ["O", 0.4644, 0.0435, 0.4685], ["O", 0.1164, 0.4537, 0.486], ["O", 0.9205, 0.1258, 0.8078], ["O", 0.8598, 0.5208, 0.4516], ["Ge", 0.9323, 0.8774, 0.6298], ["O", 0.5323, 0.5565, 0.4611], ["O", 0.0387, 0.0799, 0.4477], ["O", 0.5152, 0.826, 0.6941], ["Ge", 0.3636, 0.7575, 0.8889], ["Si", 0.7492, 0.452, 0.6724], ["O", 0.9405, 0.617, 0.9195], ["Ge", 0.8549, 0.638, 0.4885], ["O", 0.572, 0.6874, 0.9676], ["Ge", 0.3354, 0.104, 0.4942], ["O", 0.1137, 0.7553, 0.7949], ["O", 0.947, 0.9914, 0.5204], ["Ge", 0.5582, 0.567, 0.9251], ["O", 0.778, 0.1681, 0.5225], ["Ge", 0.0451, 0.8978, 0.7858], ["Ge", 0.072, 0.0723, 0.5007], ["O", 0.76, 0.3104, 0.657], ["Ge", 0.9639, 0.2203, 0.7676], ["O", 0.391, 0.864, 0.9915], ["Ge", 0.1718, 0.2875, 0.7056], ["O", 0.3551, 0.5147, 0.678], ["O", 0.9093, 0.3655, 0.777], ["O", 0.8901, 0.8565, 0.7866], ["O", 0.7034, 0.4825, 0.7996], ["O", 0.1601, 0.0976, 0.8968], ["Si", 0.2081, 0.5031, 0.574], ["O", 0.2379, 0.7137, 0.473], ["O", 0.3816, 0.3814, 0.4311], ["O", 0.9145, 0.0543, 0.8894], ["O", 0.5404, 0.9691, 0.6016], ["O", 0.0626, 0.408, 0.9165], ["O", 0.9941, 0.8133, 0.9566], ["Ge", 0.5002, 0.9882, 0.8688], ["O", 0.3569, 0.8703, 0.4275], ["O", 0.2926, 0.4648, 0.9667], ["Ge", 0.038, 0.3703, 0.5234], ["O", 0.2679, 0.7433, 0.6767], ["O", 0.4109, 0.0621, 0.9063], ["O", 0.3424, 0.9797, 0.6522], ["O", 0.8494, 0.5382, 0.6511], ["Si", 0.9524, 0.7614, 0.9108], ["Ge", 0.5954, 0.5267, 0.5099], ["O", 0.3073, 0.3887, 0.5742], ["O", 0.508, 0.1172, 0.7599], ["Ge", 0.5688, 0.7544, 0.739]]}, "structure_after_r2scan": {"lattice_angstrom": [[10.88, 0.0, 0.0], [0.0, 10.88, 0.0], [0.0, 0.0, 32.642]], "sites_fractional": [["Si", 0.9117, 0.042, 0.4261], ["Si", 0.2974, 0.2705, 0.4164], ["Si", 0.9931, 0.5489, 0.4173], ["Si", 0.2317, 0.7431, 0.4264], ["Si", 0.4483, 0.9654, 0.4232], ["Si", 0.756, 0.2815, 0.4066], ["Si", 0.4785, 0.4995, 0.4188], ["Si", 0.811, 0.7951, 0.4099], ["Si", 0.1391, 0.3565, 0.3761], ["Si", 0.3803, 0.1168, 0.375], ["Si", 0.1054, 0.8649, 0.3805], ["Si", 0.3622, 0.6349, 0.3781], ["Si", 0.6093, 0.3928, 0.3738], ["Si", 0.8592, 0.1401, 0.3671], ["Si", 0.6237, 0.8808, 0.3836], ["Si", 0.8721, 0.633, 0.3678], ["Si", 0.0067, 0.251, 0.3314], ["Si", 0.2383, 0.9984, 0.3363], ["Si", 0.0037, 0.7519, 0.33], ["Si", 0.2502, 0.5001, 0.3347], ["Si", 0.5007, 0.247, 0.3331], ["Si", 0.7392, 0.9957, 0.3333], ["Si", 0.5022, 0.7514, 0.337], ["Si", 0.7465, 0.5, 0.3318], ["Si", 0.125, 0.125, 0.2916], ["Si", 0.375, 0.375, 0.2916], ["Si", 0.125, 0.625, 0.2916], ["Si", 0.375, 0.875, 0.2916], ["Si", 0.625, 0.125, 0.2916], ["Si", 0.875, 0.375, 0.2916], ["Si", 0.625, 0.625, 0.2916], ["Si", 0.875, 0.875, 0.2916], ["Si", 0.0, 0.0, 0.25], ["Si", 0.25, 0.25, 0.25], ["Si", 0.0, 0.5, 0.25], ["Si", 0.25, 0.75, 0.25], ["Si", 0.5, 0.0, 0.25], ["Si", 0.75, 0.25, 0.25], ["Si", 0.5, 0.5, 0.25], ["Si", 0.75, 0.75, 0.25], ["Si", 0.125, 0.375, 0.2083], ["Si", 0.375, 0.125, 0.2083], ["Si", 0.125, 0.875, 0.2083], ["Si", 0.375, 0.625, 0.2083], ["Si", 0.625, 0.375, 0.2083], ["Si", 0.875, 0.125, 0.2083], ["Si", 0.625, 0.875, 0.2083], ["Si", 0.875, 0.625, 0.2083], ["Si", 0.0, 0.25, 0.1666], ["Si", 0.25, 0.0, 0.1666], ["Si", 0.0, 0.75, 0.1666], ["Si", 0.25, 0.5, 0.1666], ["Si", 0.5, 0.25, 0.1666], ["Si", 0.75, 0.0, 0.1666], ["Si", 0.5, 0.75, 0.1666], ["Si", 0.75, 0.5, 0.1666], ["Si", 0.125, 0.125, 0.125], ["Si", 0.375, 0.375, 0.125], ["Si", 0.125, 0.625, 0.125], ["Si", 0.375, 0.875, 0.125], ["Si", 0.625, 0.125, 0.125], ["Si", 0.875, 0.375, 0.125], ["Si", 0.625, 0.625, 0.125], ["Si", 0.875, 0.875, 0.125], ["Si", 0.0016, 0.0004, 0.0815], ["Si", 0.2487, 0.2491, 0.0834], ["Si", 0.9969, 0.5009, 0.0819], ["Si", 0.2527, 0.7472, 0.0849], ["Si", 0.5106, 0.9899, 0.0865], ["Si", 0.7552, 0.2473, 0.0823], ["Si", 0.504, 0.4964, 0.0832], ["Si", 0.757, 0.7448, 0.0812], ["Si", 0.1221, 0.3739, 0.0418], ["Si", 0.3799, 0.113, 0.0498], ["Si", 0.1315, 0.8716, 0.0431], ["Si", 0.3795, 0.6247, 0.0444], ["Si", 0.6295, 0.3741, 0.0414], ["Si", 0.8815, 0.1272, 0.038], ["Si", 0.6335, 0.874, 0.042], ["Si", 0.8758, 0.6221, 0.0355], ["Si", 0.9887, 0.272, 0.9942], ["Si", 0.2929, 0.9657, 0.0061], ["Si", 0.0315, 0.7358, 0.9979], ["Si", 0.2299, 0.5247, 0.0045], ["Si", 0.5112, 0.2221, 0.0078], ["Si", 0.7249, 0.0277, 0.9989], ["Si", 0.4967, 0.7565, 0.0021], ["Si", 0.7674, 0.4699, 0.9929], ["O", 0.0528, 0.7793, 0.8748], ["Si", 0.808, 0.2449, 0.6168], ["Si", 0.3257, 0.2377, 0.5812], ["O", 0.8862, 0.4059, 0.5204], ["O", 0.429, 0.1996, 0.6141], ["Si", 0.1209, 0.2616, 0.9095], ["Ge", 0.6998, 0.9753, 0.5892], ["Ge", 0.985, 0.5005, 0.8858], ["O", 0.3329, 0.9253, 0.743], ["O", 0.0375, 0.4105, 0.4083], ["O", 0.7474, 0.1111, 0.6115], ["O", 0.5585, 0.1193, 0.6789], ["O", 0.1313, 0.2235, 0.7605], ["O", 0.6428, 0.3882, 0.5117], ["O", 0.4142, 0.2554, 0.9731], ["Si", 0.3675, 0.3581, 0.9401], ["O", 0.9079, 0.9524, 0.6783], ["Ge", 0.9007, 0.6099, 0.61], ["Si", 0.8272, 0.7229, 0.7835], ["O", 0.774, 0.4392, 0.7259], ["O", 0.5196, 0.5995, 0.7462], ["O", 0.4913, 0.4159, 0.9228], ["Ge", 0.3672, 0.8617, 0.6946], ["O", 0.1168, 0.9827, 0.8268], ["Si", 0.1507, 0.6279, 0.5072], ["Ge", 0.0259, 0.0932, 0.8532], ["O", 0.8396, 0.4735, 0.8663], ["O", 0.6181, 0.5781, 0.8766], ["O", 0.0339, 0.9768, 0.6039], ["Ge", 0.7851, 0.9689, 0.9012], ["O", 0.0864, 0.2345, 0.5187], ["O", 0.2115, 0.0101, 0.5069], ["Ge", 0.4496, 0.9724, 0.7776], ["O", 0.7662, 0.983, 0.9547], ["O", 0.7931, 0.8584, 0.6076], ["Si", 0.7642, 0.3279, 0.5319], ["O", 0.6987, 0.5003, 0.9515], ["O", 0.8218, 0.8133, 0.8997], ["O", 0.7402, 0.6285, 0.5191], ["O", 0.7548, 0.3356, 0.5815], ["O", 0.506, 0.5917, 0.5466], ["Ge", 0.5658, 0.6532, 0.5958], ["Si", 0.7298, 0.5545, 0.8454], ["Si", 0.3207, 0.6149, 0.6548], ["O", 0.058, 0.2153, 0.9553], ["O", 0.5021, 0.8263, 0.879], ["O", 0.0783, 0.4341, 0.5745], ["O", 0.7118, 0.9615, 0.5353], ["O", 0.1349, 0.6303, 0.9889], ["O", 0.0733, 0.9564, 0.7385], ["O", 0.9007, 0.5972, 0.7715], ["Ge", 0.0718, 0.1228, 0.622], ["O", 0.9392, 0.8982, 0.4053], ["O", 0.8163, 0.7762, 0.459], ["O", 0.404, 0.6339, 0.9222], ["O", 0.5395, 0.8404, 0.7841], ["O", 0.2697, 0.293, 0.9109], ["O", 0.3787, 0.1878, 0.5371], ["O", 0.9561, 0.2295, 0.6118], ["Si", 0.8262, 0.4667, 0.771], ["O", 0.4141, 0.0153, 0.8276], ["Si", 0.8047, 0.0461, 0.509], ["O", 0.0945, 0.1096, 0.6753], ["O", 0.0769, 0.5586, 0.846], ["Ge", 0.4814, 0.1948, 0.7197], ["O", 0.9119, 0.1451, 0.7271], ["O", 0.9907, 0.7307, 0.635], ["O", 0.0118, 0.6898, 0.5136], ["O", 0.8127, 0.2915, 0.4494], ["Si", 0.27, 0.0146, 0.9181], ["O", 0.6227, 0.5014, 0.6692], ["O", 0.8763, 0.3681, 0.9849], ["O", 0.2786, 0.6949, 0.8509], ["O", 0.6572, 0.0267, 0.8751], ["O", 0.2642, 0.867, 0.9116], ["O", 0.7369, 0.7426, 0.7439], ["Si", 0.9948, 0.0387, 0.7065], ["Si", 0.1327, 0.6961, 0.8418], ["O", 0.0513, 0.2501, 0.8646], ["O", 0.2615, 0.2069, 0.4597], ["O", 0.1986, 0.1717, 0.5946], ["Ge", 0.4719, 0.0631, 0.6384], ["O", 0.5292, 0.3437, 0.731], ["O", 0.2231, 0.6103, 0.5502], ["O", 0.4216, 0.6533, 0.621], ["O", 0.7635, 0.6915, 0.8274], ["O", 0.6161, 0.128, 0.9916], ["O", 0.8, 0.0255, 0.459], ["O", 0.2076, 0.5535, 0.6292], ["Ge", 0.5118, 0.4867, 0.7084], ["O", 0.3259, 0.1949, 0.7099], ["O", 0.1057, 0.6422, 0.4217], ["O", 0.2463, 0.0393, 0.9669], ["O", 0.4594, 0.0369, 0.4683], ["O", 0.1242, 0.4846, 0.4919], ["O", 0.9277, 0.1155, 0.8096], ["O", 0.8969, 0.5404, 0.4547], ["Ge", 0.9368, 0.8781, 0.6321], ["O", 0.5448, 0.5625, 0.4584], ["O", 0.04, 0.0818, 0.4467], ["O", 0.5233, 0.815, 0.6969], ["Ge", 0.3631, 0.754, 0.8911], ["Si", 0.7614, 0.4457, 0.6773], ["O", 0.9468, 0.6154, 0.922], ["Ge", 0.8706, 0.6555, 0.4903], ["O", 0.5781, 0.6892, 0.968], ["Ge", 0.336, 0.107, 0.4942], ["O", 0.1226, 0.7518, 0.7957], ["O", 0.9464, 0.0147, 0.5221], ["Ge", 0.5586, 0.5656, 0.9265], ["O", 0.7725, 0.1848, 0.5206], ["Ge", 0.0526, 0.8946, 0.7875], ["Ge", 0.0723, 0.0869, 0.4999], ["O", 0.7719, 0.3065, 0.6597], ["Ge", 0.974, 0.2157, 0.7716], ["O", 0.393, 0.8623, 0.991], ["Ge", 0.1881, 0.2882, 0.7127], ["O", 0.3701, 0.5046, 0.6842], ["O", 0.9213, 0.3608, 0.7827], ["O", 0.8985, 0.851, 0.7895], ["O", 0.7097, 0.476, 0.8027], ["O", 0.1602, 0.0936, 0.8976], ["Si", 0.2117, 0.4982, 0.5835], ["O", 0.2354, 0.711, 0.4766], ["O", 0.3888, 0.3837, 0.4305], ["O", 0.9191, 0.045, 0.8907], ["O", 0.5466, 0.9635, 0.6034], ["O", 0.0669, 0.4062, 0.9176], ["O", 0.9989, 0.8141, 0.957], ["Ge", 0.5021, 0.9845, 0.8714], ["O", 0.3477, 0.8578, 0.4288], ["O", 0.2937, 0.4588, 0.9671], ["Ge", 0.042, 0.3854, 0.5248], ["O", 0.2778, 0.734, 0.6816], ["O", 0.411, 0.0587, 0.9081], ["O", 0.3504, 0.9691, 0.655], ["O", 0.8623, 0.5331, 0.6567], ["Si", 0.9557, 0.7593, 0.9117], ["Ge", 0.6046, 0.5435, 0.5087], ["O", 0.3117, 0.3868, 0.5784], ["O", 0.5265, 0.1034, 0.7608], ["Ge", 0.5794, 0.7482, 0.7425]]}, "definitions": "The barrier for holes is the channel's valence edge less the insulator's, and that for electrons is the insulator's conduction edge less the channel's. By our own rule, the glass's valence edge passes over one filled level for every 20 anions, which in oxides usually puts it 0.2 to 0.7 eV under the highest, and with nitrogen can put it further. Its conduction edge passes over up to as many empty levels that are spread over fewer than ten atoms.", "notes_on_the_results": {"why_null": "Most of this design's stacks have no gap, so charge can cross their interfaces and pin the line-up. The mean barriers are left null, as are those of each stack with no gap."}, "run_times": ["r²SCAN and HSE06 on the channel's crystal in our DFT code (8 atoms): 26 s on 16 vCPUs (Intel Xeon).", "melt, quench and vibrations of the glass with PET-MAD, 6 runs (114 atoms): 2,387 to 2,602 s each on 4 vCPUs (AMD EPYC).", "r²SCAN relaxation of the glass in our DFT code, 6 runs (114 atoms): 89 to 183 s each on 16 vCPUs (AMD EPYC).", "levels of the glass in our DFT code, once with HSE06 and twice with dielectric-dependent PBE0, 6 runs (114 atoms): 333 to 648 s each on 16 vCPUs (AMD EPYC, Intel Xeon).", "melt and quench of the insulator on the channel with PET-MAD, 10 runs (230 atoms): 925 to 3,990 s each on 16 vCPUs (AMD EPYC).", "r²SCAN relaxation of the stack in our DFT code, 10 runs (230 atoms): 112 to 563 s each on 16 vCPUs (AMD EPYC, Intel Xeon)."]}